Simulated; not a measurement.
{"property": "core-level binding energies and their shifts (XPS)", "surface": "bare Ir(111)", "species": "What this step leaves on the surface.", "step": "Further dissociation, on bare Ir(111): first ZnEt₂ dissociates at its bond to Et; and in this step the fragment gives Et to the face", "equation": "ZnEt* → Zn* + Et*", "notation": "A star marks what is bound to the surface. Et is ethyl.", "molecules": ["ZnEt₂, diethylzinc (DEZ)"], "structure_from": "r²SCAN+rVV10 in our DFT code relaxed it, after a search with a learned potential. Nothing here shows that the step occurs, and the product may have lower forms.", "series": ["Core levels after a step on several surfaces: first ZnEt₂ dissociates at its bond to Et; and in this step the fragment gives Et to the face, changing the surface", "Core levels after a step on bare Ir(111): ZnEt₂ loses one Et after another, the first as it arrives from the gas, changing the number of ligands already lost"], "slab": "The slab was cut from the bulk crystal, with 4 atomic layers. The lowest 2 are held at the bulk's places. Here its cell has 64 Ir, Zn, 4 C and 10 H in all, on 1.02 nm², which makes 0.98 of the added species per nm².", "definition": "A binding energy is the energy that takes one electron out of that atom's core shell, with the other electrons relaxed and the nuclei held, as in the main line of an X-ray photoelectron spectrum (XPS). It counts from the Fermi level. For a shift from a gas, the clean face's work function is added. A shift is this line less the other, so that a positive one is a higher binding energy. Its initial-state part is the change in the depth of the shell's Kohn–Sham level without a hole, and its final-state part is the rest, which is negative where the hole is better screened. Satellites, multiplets and vibrations are left out.", "method": "Plane-wave PAW DFT in VASP 6.6.1, in r²SCAN, RPBE and PBEsol, all on that one structure, with a cutoff of 450 eV, real-space projectors, Gaussian smearing of 0.15 eV, a shifted 3×3 mesh, and the Coulomb kernel cut off across the vacuum. The PAW files are Ir, Zn, C and H. Each energy is the difference of two self-consistent total energies, with and without the hole (ΔSCF). The hole is spherical and has no spin, and the rest of the core is frozen. The runs have no spin. The electron goes to the Fermi level. Our own classical correction, for a charge and its mirror image with the calculated dipole, takes out the repulsion of the hole's periodic images. Charges are Bader's, from critic2, and count the hole's own. They're only a rough guide to a shift, since a hole makes its atom's basin swell, and the border between two atoms of one element moves easily. So a species' gain of Bader electrons overstates what the hole draws from the slab, most of all where its atom is bonded to the surface. A bond here is a distance within about 0.4 Å of the sum of two covalent radii.", "scale": "The calculation gives only differences, so each functional is made to match one measured line of each element, which no shift depends on: Zn 2p3/2 at 1021.8 eV from the Fermi level in zinc (as given by the X-Ray Data Booklet); C 1s at 290.84 eV in CH4 gas (as given by Wang and Chong, 2025); Ir 4f7/2 at 60.8 eV from the Fermi level in iridium (as given by the X-Ray Data Booklet).", "known_errors": "Our lab check was on faces of metals, clean and with atoms or small molecules. r²SCAN missed 19 measured shifts of the substrate's own top atoms by 0.07 eV on average, or 20% of their mean size (RPBE by 0.06 eV and PBEsol by 0.06 eV), and by 0.1 at most, and had the right sign in 15 of the 15 of 0.2 eV or more. It missed 34 binding energies by 0.20 eV on average, or 0.05% (RPBE by 0.26 eV and PBEsol by 0.27 eV), and by 0.7 at most. In a change of those from one species or surface to another it missed by 0.29 eV, or 23% of the changes' mean size. That met our own marks. It had no case like this one, with such a species on this sort of substrate, so these values' errors may be larger. The scale of Zn is set in a metallic crystal, and carries over to other materials less well. On such scales r²SCAN's binding energies of gases were off from measurements by -0.1 to +0.1 eV for Sn, -1.2 to -0.3 eV for Ti, -1.1 to -0.3 eV for Cr, +0.3 to +0.4 eV for Fe and +0.2 to +0.9 eV for Co (at most 0.3%), and no other element was tested. A distance between such a line and another element's has that error too, and shifts between like compounds should be surer. On the molecules by which we chose the PAW files, r²SCAN's shifts differed on average from those of all-electron PySCF, whose whole core relaxes, by 0.14 eV for Zn (6%; 3 molecules; 0.29 eV in the final-state part alone) and 0.05 eV for C (1%; 10 molecules; 0.03 eV in the final-state part alone). No all-electron calculation has tested the frozen core of Ir. In tests on Al, Cu or Ru, a line moved by 0.02 eV on average and 0.07 at most with the holes twice as far apart, at the same coverage (6 holes, in PBEsol); by 0.01 eV on average and 0.02 at most with a finer k-mesh (6 holes, in PBEsol); by 0.04 eV on average and 0.14 at most with a cutoff of 600 eV and exact projectors (6 holes, in r²SCAN). At the top of a tall species the holes' distance moved one by 0.11 eV. No thicker slab of a metal was tested. No shift of a surface species from a free molecule was checked against measurements, and such a one also has the error of the face's vacuum level. The lines are for this coverage, and include the field of the species in the other cells. In three PBEsol tests outside metals, a quarter of the coverage moved a line by 0.14 to 0.37 eV, or 14 to 27% of the species' change to the vacuum level. A line also depends on its structure: bonds 0.02 Å shorter moved one molecule's Hf 4f by 0.22 eV.", "substrate": {"about": "Its own lines are of a hole in a supercell of 64 atoms of the bulk crystal, at the slab's calculated lattice. The scales' crystals have lattices of their own, so even a pure metal's line can differ a little from the one that sets its scale.", "binding_energy_eV": {"Ir 4f7/2": {"r²SCAN": 60.81, "RPBE": 60.81, "PBEsol": 60.81}}, "clean_face's_work_function_eV": {"r²SCAN": 5.56, "RPBE": 5.35, "PBEsol": 5.64}, "work_function_with_the_species_in_r²SCAN_eV": 4.56}, "lines": [{"line": "Zn 2p3/2", "atom": "Zn1", "which_is": "Zn, bonded to 3 Ir of the surface", "atoms_like_it_with_itself": 1, "bond_lengths_ang": {"surface Ir": [2.49, 2.53, 2.56]}, "height_over_the_clean_face's_outermost_heavy_atom_ang": 2.0, "binding_energy_eV": {"r²SCAN": 1021.06, "RPBE": 1021.11, "PBEsol": 1021.1}, "shifts": [{"from": "free ZnEt2's Zn bonded to 2 C", "eV": {"r²SCAN": -1.8, "RPBE": -1.82, "PBEsol": -1.62}, "initial-state_part_in_r²SCAN_eV": 1.42, "final-state_part_in_r²SCAN_eV": -3.22}], "in_r²SCAN": {"bader_charge_without_and_with_the_hole_e": [0.43, 0.59], "species'_gain_of_bader_electrons_with_the_hole": 0.82, "correction_for_the_hole's_images_already_included_eV": 0.0}}, {"line": "C 1s", "atom": "C2", "which_is": "C in C2H5, bonded to 2 H and C, and to Ir of the surface", "atoms_like_it_with_itself": 2, "bond_lengths_ang": {"H": [1.09, 1.09], "C": [1.51], "surface Ir": [2.12]}, "height_over_the_clean_face's_outermost_heavy_atom_ang": 2.3, "binding_energy_eV": {"r²SCAN": 282.95, "RPBE": 283.05, "PBEsol": 283.09}, "shifts": [{"from": "free ZnEt2's C bonded to 2 H, C and Zn", "eV": {"r²SCAN": -0.95, "RPBE": -1.04, "PBEsol": -0.88}, "initial-state_part_in_r²SCAN_eV": 1.77, "final-state_part_in_r²SCAN_eV": -2.72}], "in_r²SCAN": {"bader_charge_without_and_with_the_hole_e": [-0.13, -1.06], "species'_gain_of_bader_electrons_with_the_hole": 0.79, "range_of_the_like_atoms'_initial-state_shifts_from_this_one_eV": [0.0, 0.13], "correction_for_the_hole's_images_already_included_eV": -0.01}}, {"line": "C 1s", "atom": "C3", "which_is": "C in C2H5, bonded to 3 H and C", "atoms_like_it_with_itself": 2, "bond_lengths_ang": {"H": [1.1, 1.1, 1.1], "C": [1.52]}, "height_over_the_clean_face's_outermost_heavy_atom_ang": 3.0, "binding_energy_eV": {"r²SCAN": 283.64, "RPBE": 283.71, "PBEsol": 283.64}, "shifts": [{"from": "free ZnEt2's C bonded to 3 H and C", "eV": {"r²SCAN": -1.16, "RPBE": -1.27, "PBEsol": -1.13}, "initial-state_part_in_r²SCAN_eV": 1.15, "final-state_part_in_r²SCAN_eV": -2.31}], "in_r²SCAN": {"bader_charge_without_and_with_the_hole_e": [-0.01, -1.13], "species'_gain_of_bader_electrons_with_the_hole": 0.57, "correction_for_the_hole's_images_already_included_eV": -0.05}}, {"line": "Ir 4f7/2", "atom": "Ir4", "which_is": "surface Ir bonded to 9 Ir, and to C of the species", "atoms_like_it_with_itself": 2, "bond_lengths_ang": {"Ir": "2.70 to 2.79", "species C": [2.12]}, "height_over_the_clean_face's_outermost_heavy_atom_ang": 0.2, "binding_energy_eV": {"r²SCAN": 60.48, "RPBE": 60.49, "PBEsol": 60.49}, "shifts": [{"from": "the substrate's own line", "eV": {"r²SCAN": -0.33, "RPBE": -0.32, "PBEsol": -0.32}, "initial-state_part_in_r²SCAN_eV": -0.44, "final-state_part_in_r²SCAN_eV": 0.11}], "in_r²SCAN": {"bader_charge_without_and_with_the_hole_e": [0.07, -0.11], "correction_for_the_hole's_images_already_included_eV": 0.0}}, {"line": "Ir 4f7/2", "atom": "Ir5", "which_is": "surface Ir bonded to 9 Ir, and to Zn of the species", "atoms_like_it_with_itself": 3, "bond_lengths_ang": {"Ir": "2.66 to 2.80", "species Zn": [2.53]}, "height_over_the_clean_face's_outermost_heavy_atom_ang": 0.0, "binding_energy_eV": {"r²SCAN": 60.3, "RPBE": 60.31, "PBEsol": 60.32}, "shifts": [{"from": "the substrate's own line", "eV": {"r²SCAN": -0.51, "RPBE": -0.5, "PBEsol": -0.49}, "initial-state_part_in_r²SCAN_eV": -0.55, "final-state_part_in_r²SCAN_eV": 0.04}], "in_r²SCAN": {"bader_charge_without_and_with_the_hole_e": [-0.17, -0.32], "range_of_the_like_atoms'_initial-state_shifts_from_this_one_eV": [-0.03, 0.02], "correction_for_the_hole's_images_already_included_eV": 0.0}}], "agreement_of_the_functionals": {"shifts_whose_sign_they_agree_on": 5, "shifts_whose_sign_they_disagree_on": 0, "their_mean_span": "0.11 eV, or 11% of the shifts' mean size"}, "clean_face's_top_atoms'_binding_energies_in_r²SCAN_eV": ["Ir bonded to 9 Ir, 0.0 Å deep: 60.34", "Ir bonded to 12 Ir, 2.2 Å deep: 60.96"], "structure": {"about": "In Å, with z along the outward normal. The atoms with lines are numbered, and the rest of the species and the slab's nearest atoms follow.", "cell_ang": [[10.844, 0.0, 0.0], [-5.422, 9.391, 0.0], [0.0, 0.0, 21.0]], "atoms": ["Zn1 0.00 0.00 0.00", "C2 2.80 3.20 0.29", "C3 2.71 -2.93 0.98", "Ir4 2.81 -1.59 -1.82", "Ir5 0.07 -1.62 -1.94", "C 3.91 2.43 0.97", "H 3.81 2.49 2.06", "H 3.90 1.36 0.70", "H 4.90 2.81 0.71", "H 2.85 4.26 0.56", "H 1.82 2.83 0.60", "C 2.99 -1.61 0.29", "H 3.44 -3.70 0.70", "H 2.76 -2.81 2.07", "H 1.72 -3.32 0.74", "H 2.31 -0.83 0.66", "H 4.00 -1.27 0.53", "Ir 2.79 3.13 -1.83", "Ir -1.33 0.81 -1.95", "Ir 1.45 0.80 -1.95", "Ir -1.29 -3.91 -1.98", "Ir 0.07 -3.13 -4.15", "Ir 1.42 -3.93 -1.98", "Ir 1.43 -0.79 -4.11", "Ir 5.51 -1.58 -1.98", "Ir 4.15 -3.93 -1.98", "Ir -1.27 -0.78 -4.14", "Ir -2.65 -1.57 -1.97", "Ir 4.15 0.78 -1.98", "Ir 4.12 -0.79 -4.13", "Ir 2.78 -3.12 -4.13", "Ir 0.08 -6.27 -1.97", "Ir 5.48 -6.26 -1.97", "Ir 6.85 -3.91 -1.98"]}, "run_times": ["the ground state of a slab in VASP, in PBEsol and then RPBE and then r²SCAN (79 atoms): 1,952 s on 16 vCPUs (AMD EPYC).", "a core hole of a slab in VASP, in PBEsol and then RPBE and then r²SCAN, 5 runs (79 atoms): 1,789 to 2,111 s each on 16 vCPUs (AMD EPYC, Intel Xeon)."]}